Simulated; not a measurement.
{"formula": "Sc2CrTeO8", "space_group": "Cmmm", "property": "effective masses", "method": {"name": "r²SCAN without spin–orbit coupling or phonons, as the bare bands' conductivity masses, averaged over each edge's carriers at 300 K", "program": "The DFT code and BoltzTraP2 26.3.1", "known_error": "We have no test on magnets or on bands as narrow as its electrons' and holes', whose masses depend strongly on the functional, and whose real carriers often hop as small polarons."}, "notes": ["A carrier's mass is the harmonic mean over directions.", "The distance to the next band is the least at one k-point, among the states within 0.1 eV of the edge.", "The moments are held in their order, which a real crystal may have lost at 300 K. Another order, even of nearly the same energy, can halve or double a heavy mass.", "Values are capped at 50 mₑ. A heavier mass is only rough, and the interpolation's noise can make it far too light.", "The remaining notes are on the crystal's structure and ground state.", "r²SCAN can choose the wrong magnetic order, or give one to a crystal that really has none."], "caution": "Some of these results are doubtful; see the notes after them.", "structure": {"cell": {"a": 6.495, "b": 6.762, "c": 6.156}, "sites": [["Sc", "4k", 0, 0, 0.2443], ["Cr", "2b", 0.5, 0, 0], ["Te", "2c", 0.5, 0, 0.5], ["O", "4g", 0.2166, 0, 0], ["O", "4h", 0.2075, 0, 0.5], ["O", "8n", 0, 0.316, 0.2559]], "relaxed_in": "r²SCAN", "starting_structure": "a calculated one from the Alexandria database"}, "values": {"electron_mass_mₑ": 3.8, "electron_masses_by_direction_mₑ": {"along a": 1.5, "along b": 6.7, "along c": "over 50"}, "electron_density_of_states_mass_mₑ": 7.0, "effective_density_of_conduction_states_at_300_K_per_cm3": 4.6e+20, "distance_to_the_next_conduction_band_of_its_spin_eV": 1.47, "hole_mass_mₑ": 13, "hole_masses_by_direction_mₑ": {"along a": 4.8, "along b": "over 50", "along c": "over 50"}, "hole_density_of_states_mass_mₑ": 14, "effective_density_of_valence_states_at_300_K_per_cm3": 1.3e+21, "distance_to_the_next_valence_band_of_its_spin_eV": 0.38}, "ground_state": {"method": "r²SCAN", "program": "dft", "energy_above_hull_meV_per_atom": 76, "magnetic_order": "antiferromagnetic"}, "notes_on_the_results": {"notes": ["Electrons: 1.54 mₑ along a, 6.70 along b and 400 along c, with a harmonic mean of 3.75. Their density-of-states mass, with all bands and valleys, is 6.98 mₑ. At the edge's own wavevector, the next band of its spin lies 1.53 eV higher. Among the states within 0.1 eV of the edge, that vertical distance falls to about 1.47 eV.", "Holes: 4.79 mₑ along a, 66 along b and 150 along c, with a harmonic mean of 13.0. Their density-of-states mass, with all bands and valleys, is 14.0 mₑ. At the edge's own wavevector, the next band of its spin lies 0.93 eV lower. Among the states within 0.1 eV of the edge, that vertical distance falls to about 0.38 eV.", "The gap of these bands, 0.55 eV, is well under HSE06's, 2.21, but HSE06 can overstate the gaps of such compounds, so either may be the nearer.", "The real crystal may be a metal, without these band edges.", "The magnetic cell is twice as large as the crystal's primitive cell. That folds the bands, so the next band can be the same one, brought from another wavevector.", "The remaining notes are on the crystal's structure and ground state.", "Without a U, the gap in r²SCAN of a compound with moments on an open d shell can be several times too narrow."]}, "run_times": {"this_property": ["r²SCAN single point with band energies, 5 runs (24 atoms, 144 k-points, spin-polarised): from 18 s (bands at 40 k-points) to 55 s (bands at 320 k-points) on 16 vCPUs (AMD EPYC), summing to 2.7 min.", "BoltzTraP2, band interpolation and Boltzmann transport (24 atoms, 6 bands, 412 irreducible k-points): 5 s on 4 vCPUs (Intel Xeon).", "Together these used 44 vCPU-minutes."]}}